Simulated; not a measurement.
{"material": "amorphous SiO₂/largely crystalline HfO₂ with an oxide layer of 50% Hg and 50% Sn", "family": "dipole layers between amorphous silica and largely crystalline hafnia", "design": {"dopant": "Hg", "codopant": "Sn", "share": 50}, "added_cations_1e14_per_cm2": {"Hg": 3.63, "Sn": 3.63}, "method": "Learned potentials made this structure. NEP89 quenched the two films, and PET-MAD relaxed them, and then, with every mass set to 25 u, melted the middle of the stack at 5000 K, held it at 3200 K for 4.5 ps, cooled it to 1400 K in 9 ps and then to 100 K, and relaxed it. r²SCAN at 500 eV (PAW, Γ point, dipole correction) then relaxed it for up to 12 steps, towards 0.12 eV/Å. Atoms tagged 0 stayed where the potentials put them, and those tagged 2 moved as one body. The undoped stacks' and crystalline oxides' values were calculated beforehand in the DFT code, with the same PAW files. A threshold shift is the vacuum step of a blank, which is the same stack with a layer of HfO₂, less this stack's.", "check_against_measurements": "This method missed its check: for six elements, differences between mean shifts were 0.32 V off, where 0.25 was allowed and predicting no change gives 0.44. That supports a large change's direction, and not its size. The other quantities are unchecked. No measured shift was compared for Hg. No measured shift was compared for Sn.", "limits": "There is no silicon channel, gate metal or fixed charge, and the layer was put at the interface by hand. The potentials have no explicit long-range electrostatics. PET-MAD's energies favour large dipoles more than r²SCAN's do, so it probably exaggerates differences between layers. The slab's free faces can set its gap. The melt's height is fixed by an assumed volume for each oxide, which the added thickness mostly repeats.", "note": "This is one small glass. Its step scatters from glass to glass by 0.6 to 1.2 V, depending on the layer, so only the mean of many is a prediction. A state's shares are as the DFT code divides it among the atoms, and another division would give other shares.", "zero_of_the_shifts": "The blank only adds HfO₂ to HfO₂, which should shift nothing, yet its vacuum step lies 0.26 ± 0.05 V from that of the stack with no layer, for an unknown cause. So the zero of these shifts is unsure by about that much, and those from the blank were mostly more negative than the measured ones.", "threshold_shift_of_all_cells_V": {"mean": -0.387, "standard_error": 0.074, "cells": 104, "mean_from_the_stack_with_no_layer": -0.126}, "r2SCAN": {"vacuum_step_hafnia_less_silica_eV": -1.581, "slab_gap_eV": 2.783, "highest_filled_state_shares": {"O": 0.87, "Si": 0.02, "Hf": 0.0, "Sn": 0.01, "Hg": 0.1}, "lowest_empty_state_shares": {"O": 0.54, "Si": 0.01, "Hf": 0.05, "Sn": 0.13, "Hg": 0.27}, "threshold_shift_V": 0.212, "largest_force_left_eV_per_angstrom": 0.092, "dopants": {"Hg": {"effective_coordination_number": 2.23, "oxygen_bond_angstrom": 2.046, "share_of_its_oxygens_on_Si": 0.33, "share_of_its_oxygens_on_Hf": 0.44}, "Sn": {"effective_coordination_number": 5.47, "oxygen_bond_angstrom": 2.065, "share_of_its_oxygens_on_Si": 0.16, "share_of_its_oxygens_on_Hf": 0.74}}, "Si_O_Si_bridges": 44, "oxygens_on_one_Si": 8, "O_O_bonds": 0}, "structure_from_the_learned_potentials": {"cell_angstrom": [10.5, 10.5, 29.0], "elements": "O O Si O O O O Si Si O O Si O O O Si O O Si Si Si O O Si O O O Si O O Si Si O O O O O Si Si O O O Si Si O O Si O O Si O O O O O O O O O Si O Si Si O O O O Si Si O O Si Hf O O O Hf Hf O O O Hf O Hf O Hf Hf O O Hf Hf O O O O Hf O O O O Hf Hf O Hf Hf O O O O O O O O O Hf Hf Hf Hf O O O O O Hf O O Hf O O O O Hf O O O Hf Hf O O O Hf O O O Sn O O O O O Sn Sn Hg O O Hg O O Sn Hg O O O Hg", "tags": "10001011101011000110110111110011001110110101000100010101111001010000100011221212111121222222212221121212211211221112122212211111111212221122122111111111111111111111", "positions_angstrom": [[9.882, 3.21, 9.457], [0.514, 7.755, 7.897], [7.578, 5.099, 5.935], [5.448, 2.96, 7.29], [9.091, 1.087, 11.075], [6.96, 9.418, 5.718], [0.087, 7.928, 12.958], [6.799, 2.98, 11.447], [3.472, 0.078, 9.35], [1.35, 4.02, 5.351], [10.173, 9.456, 15.12], [0.034, 3.964, 6.335], [0.994, 1.31, 10.149], [1.093, 10.167, 12.289], [3.249, 5.728, 5.581], [6.077, 6.374, 8.189], [7.47, 6.648, 5.362], [9.771, 5.882, 9.598], [9.966, 1.649, 9.811], [3.808, 7.034, 6.345], [7.416, 2.432, 14.587], [7.185, 2.474, 12.952], [5.039, 7.69, 5.516], [8.705, 10.006, 11.261], [10.139, 4.35, 11.777], [7.351, 9.769, 10.433], [6.335, 1.704, 10.472], [5.047, 5.064, 10.492], [6.71, 7.757, 7.622], [0.316, 5.029, 7.527], [6.314, 0.245, 9.653], [1.765, 0.934, 11.529], [4.504, 6.445, 7.719], [2.979, 3.756, 7.422], [8.563, 9.612, 12.839], [3.13, 0.349, 10.912], [7.844, 3.962, 10.675], [4.164, 3.02, 8.246], [9.385, 4.465, 10.381], [9.912, 9.054, 10.675], [4.05, 3.232, 5.098], [1.884, 5.962, 9.433], [5.555, 2.891, 5.683], [9.425, 8.687, 13.861], [9.461, 0.794, 8.529], [3.743, 1.508, 8.655], [9.966, 0.881, 7.0], [4.925, 9.895, 9.575], [0.534, 10.145, 6.687], [2.902, 4.169, 5.831], [2.411, 9.718, 8.426], [6.147, 6.006, 9.749], [6.595, 4.036, 5.171], [5.582, 4.08, 11.669], [0.008, 2.388, 6.723], [0.787, 7.407, 17.694], [1.897, 5.671, 12.279], [6.036, 2.532, 15.451], [1.911, 7.969, 11.008], [0.559, 6.25, 8.538], [9.084, 4.483, 5.77], [0.668, 8.744, 11.67], [1.488, 8.949, 7.341], [4.394, 3.982, 9.497], [8.576, 0.774, 6.19], [6.12, 1.372, 5.508], [6.996, 5.216, 7.471], [7.029, 0.372, 6.444], [2.383, 6.399, 10.909], [2.605, 8.134, 6.455], [6.599, 0.377, 8.069], [6.583, 7.89, 5.998], [1.693, 1.929, 18.077], [4.229, 4.594, 14.307], [6.456, 5.592, 23.893], [1.537, 0.344, 22.087], [4.135, 3.745, 19.805], [2.648, 9.091, 22.369], [3.982, 6.176, 10.98], [9.314, 3.843, 21.889], [8.191, 3.566, 18.094], [1.978, 5.695, 18.227], [8.212, 2.117, 20.259], [9.465, 3.78, 19.813], [4.013, 2.094, 23.858], [6.911, 9.298, 18.381], [0.061, 0.341, 23.475], [4.067, 0.345, 21.893], [9.262, 2.094, 23.849], [2.651, 2.094, 22.378], [7.898, 5.592, 22.366], [9.261, 5.597, 23.845], [6.457, 9.087, 23.894], [3.398, 2.169, 16.395], [1.205, 2.092, 23.902], [5.312, 0.339, 23.478], [4.064, 3.841, 21.894], [0.383, 9.298, 20.061], [8.402, 3.651, 15.056], [6.783, 3.84, 22.087], [4.549, 7.406, 19.887], [5.311, 7.339, 23.472], [0.175, 4.658, 18.398], [5.312, 3.84, 23.479], [7.9, 2.091, 22.371], [5.317, 5.467, 19.845], [8.094, 5.278, 20.094], [1.534, 3.842, 22.088], [2.776, 5.667, 20.111], [3.438, 8.059, 15.11], [9.311, 7.341, 21.882], [6.784, 0.341, 22.084], [0.215, 2.086, 19.512], [0.395, 0.01, 17.799], [9.575, 4.122, 16.562], [0.059, 3.842, 23.477], [9.594, 0.245, 19.775], [2.648, 5.594, 22.372], [1.203, 5.595, 23.896], [9.315, 0.346, 21.887], [5.417, 2.157, 20.158], [4.062, 7.34, 21.888], [6.456, 2.088, 23.898], [4.265, 0.371, 19.835], [0.095, 5.577, 15.586], [5.798, 5.64, 16.511], [1.662, 9.042, 18.659], [2.894, 2.006, 20.213], [3.239, 5.487, 16.693], [3.363, 7.549, 18.216], [6.257, 7.35, 18.496], [0.059, 7.342, 23.469], [8.056, 9.456, 20.069], [1.53, 7.342, 22.077], [4.014, 9.09, 23.844], [7.898, 9.091, 22.364], [6.862, 5.415, 18.408], [5.498, 9.039, 16.648], [6.782, 7.341, 22.076], [1.206, 9.089, 23.894], [9.57, 7.383, 16.44], [9.263, 9.093, 23.839], [4.012, 5.595, 23.849], [5.729, 0.528, 18.276], [4.559, 7.229, 16.484], [8.168, 1.053, 15.039], [0.113, 2.316, 16.642], [5.544, 3.621, 18.078], [2.862, 0.228, 18.289], [2.645, 3.704, 18.376], [4.614, 3.884, 16.129], [6.859, 2.106, 18.703], [10.25, 5.151, 13.573], [5.454, 9.19, 19.965], [8.554, 8.906, 17.193], [3.09, 3.323, 13.342], [8.691, 7.475, 14.616], [1.769, 2.119, 12.568], [9.466, 0.397, 16.381], [4.475, 0.346, 16.126], [8.515, 5.94, 17.218], [2.987, 9.041, 20.262], [8.294, 0.741, 18.054], [2.743, 6.748, 13.801]]}, "structure_after_r2SCAN": {"cell_angstrom": [10.5, 10.5, 29.0], "elements": "O O Si O O O O Si Si O O Si O O O Si O O Si Si Si O O Si O O O Si O O Si Si O O O O O Si Si O O O Si Si O O Si O O Si O O O O O O O O O Si O Si Si O O O O Si Si O O Si Hf O O O Hf Hf O O O Hf O Hf O Hf Hf O O Hf Hf O O O O Hf O O O O Hf Hf O Hf Hf O O O O O O O O O Hf Hf Hf Hf O O O O O Hf O O Hf O O O O Hf O O O Hf Hf O O O Hf O O O Sn O O O O O Sn Sn Hg O O Hg O O Sn Hg O O O Hg", "tags": "10001011101011000110110111110011001110110101000100010101111001010000100011221212111121222222212221121212211211221112122212211111111212221122122111111111111111111111", "positions_angstrom": [[9.892, 3.24, 9.482], [0.514, 7.755, 7.897], [7.578, 5.099, 5.935], [5.448, 2.96, 7.29], [9.076, 1.137, 11.059], [6.96, 9.418, 5.718], [0.039, 8.041, 12.999], [6.741, 3.007, 11.422], [3.468, 0.076, 9.342], [1.35, 4.02, 5.351], [10.028, 9.618, 15.127], [0.034, 3.964, 6.335], [0.99, 1.311, 10.108], [1.073, 10.236, 12.292], [3.249, 5.728, 5.581], [6.077, 6.374, 8.189], [7.47, 6.648, 5.362], [9.768, 5.89, 9.601], [9.962, 1.672, 9.796], [3.808, 7.034, 6.345], [7.21, 2.532, 14.571], [7.067, 2.494, 12.936], [5.039, 7.69, 5.516], [8.68, 10.061, 11.242], [10.061, 4.408, 11.82], [7.332, 9.8, 10.424], [6.286, 1.727, 10.448], [5.011, 5.098, 10.481], [6.71, 7.757, 7.622], [0.316, 5.029, 7.527], [6.29, 0.262, 9.644], [1.764, 0.966, 11.491], [4.504, 6.445, 7.719], [2.979, 3.756, 7.422], [8.504, 9.712, 12.82], [3.122, 0.344, 10.902], [7.816, 3.965, 10.662], [4.164, 3.02, 8.246], [9.358, 4.487, 10.393], [9.889, 9.1, 10.684], [4.05, 3.232, 5.098], [1.878, 5.989, 9.437], [5.555, 2.891, 5.683], [9.35, 8.809, 13.86], [9.461, 0.794, 8.529], [3.743, 1.508, 8.655], [9.966, 0.881, 7.0], [4.916, 9.892, 9.568], [0.534, 10.145, 6.687], [2.902, 4.169, 5.831], [2.411, 9.718, 8.426], [6.132, 6.026, 9.753], [6.595, 4.036, 5.171], [5.544, 4.12, 11.66], [0.008, 2.388, 6.723], [0.543, 7.571, 17.684], [1.838, 5.713, 12.263], [5.819, 2.684, 15.404], [1.865, 8.01, 11.025], [0.559, 6.25, 8.538], [9.084, 4.483, 5.77], [0.636, 8.81, 11.691], [1.488, 8.949, 7.341], [4.379, 3.998, 9.491], [8.576, 0.774, 6.19], [6.12, 1.372, 5.508], [6.996, 5.216, 7.471], [7.029, 0.372, 6.444], [2.356, 6.445, 10.912], [2.605, 8.134, 6.455], [6.599, 0.377, 8.069], [6.583, 7.89, 5.998], [1.433, 2.109, 18.07], [4.102, 4.764, 14.265], [6.177, 5.779, 23.858], [1.258, 0.531, 22.052], [3.881, 3.929, 19.772], [2.369, 9.278, 22.334], [3.952, 6.211, 10.975], [9.035, 4.029, 21.854], [7.943, 3.736, 18.064], [1.731, 5.857, 18.177], [7.931, 2.307, 20.228], [9.206, 3.956, 19.787], [3.735, 2.281, 23.822], [6.653, 9.479, 18.344], [-0.217, 0.528, 23.439], [3.788, 0.532, 21.858], [8.984, 2.281, 23.814], [2.372, 2.281, 22.343], [7.619, 5.778, 22.33], [8.982, 5.784, 23.81], [6.178, 9.274, 23.859], [3.176, 2.359, 16.359], [0.926, 2.279, 23.866], [5.034, 0.525, 23.443], [3.786, 4.028, 21.859], [0.116, 9.472, 20.041], [8.196, 3.75, 15.031], [6.504, 4.027, 22.051], [4.286, 7.586, 19.859], [5.032, 7.526, 23.436], [-0.073, 4.821, 18.381], [5.033, 4.027, 23.444], [7.621, 2.278, 22.336], [5.051, 5.647, 19.803], [7.835, 5.458, 20.06], [1.255, 4.029, 22.053], [2.502, 5.858, 20.067], [3.187, 8.197, 15.106], [9.033, 7.528, 21.847], [6.505, 0.527, 22.049], [-0.058, 2.255, 19.498], [0.143, 0.177, 17.788], [9.332, 4.275, 16.537], [-0.22, 4.029, 23.442], [9.331, 0.417, 19.757], [2.369, 5.781, 22.336], [0.925, 5.781, 23.86], [9.037, 0.533, 21.851], [5.152, 2.342, 20.112], [3.783, 7.526, 21.852], [6.178, 2.275, 23.862], [4.004, 0.551, 19.802], [-0.098, 5.717, 15.599], [5.578, 5.83, 16.477], [1.395, 9.212, 18.64], [2.627, 2.188, 20.181], [3.026, 5.631, 16.665], [3.121, 7.718, 18.175], [6.012, 7.53, 18.467], [-0.22, 7.528, 23.434], [7.787, 9.64, 20.036], [1.252, 7.529, 22.042], [3.735, 9.277, 23.809], [7.619, 9.278, 22.328], [6.616, 5.601, 18.381], [5.232, 9.224, 16.628], [6.503, 7.528, 22.041], [0.927, 9.276, 23.859], [9.344, 7.53, 16.444], [8.984, 9.279, 23.804], [3.733, 5.781, 23.814], [5.476, 0.711, 18.246], [4.326, 7.402, 16.473], [7.913, 1.142, 15.065], [-0.14, 2.466, 16.632], [5.306, 3.804, 18.04], [2.598, 0.41, 18.267], [2.392, 3.873, 18.351], [4.409, 4.053, 16.092], [6.608, 2.283, 18.658], [10.154, 5.238, 13.597], [5.189, 9.372, 19.921], [8.31, 9.08, 17.143], [3.06, 3.438, 13.263], [8.576, 7.607, 14.584], [1.798, 2.19, 12.475], [9.234, 0.525, 16.371], [4.216, 0.525, 16.098], [8.275, 6.093, 17.187], [2.724, 9.216, 20.226], [8.044, 0.908, 18.03], [2.616, 6.856, 13.775]]}, "run_times": ["melt and quench of 2 cells with the learned potential PET-MAD, 64 runs (164 atoms): 2,399 to 5,592 s each on 4 vCPUs (AMD EPYC, Intel Xeon).", "r²SCAN relaxation, 123 runs (164 atoms): 128 to 1,615 s each on 16 vCPUs (AMD EPYC, Intel Xeon).", "HSE06 single point, 4 runs (164 atoms): 412 to 1,012 s each on 16 vCPUs (AMD EPYC, Intel Xeon)."]}